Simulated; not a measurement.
{"film": "amorphous In–Ga–Zn oxide (In:Ga:Zn = 5:1:6)", "defect": "one added H", "series": "Added H atoms in amorphous In–Ga–Zn oxide (In:Ga:Zn = 5:1:6), from site to site", "method": "Plane-wave PAW DFT in our DFT code, at the one k-point (¼, ¼, ¼) and at the film's own fixed lattice. r²SCAN found the structures, with the middle of a smooth cutoff at 330 eV in the searches and then at 540 eV. HSE06, DD-PBE0 and HISS are single points at those structures, at 510 eV. DD-PBE0 has 1/ε∞ = 0.256 of exact exchange, by the film's calculated ε∞, and HISS is a double range-separated hybrid. An even number of electrons was relaxed without spin, and then tested for a lower magnetic state in r²SCAN, but in the hybrids only at saddles with a narrow gap. \"HSE06, relaxed\" is no single point, but has each structure converged again in HSE06. At each charge DFT relaxed starting structures about the site, and for a full shell that stayed there a learned potential proposed more. The lowest form at the site was taken, which needn't be the lowest in the cell. Where hops were searched, it then settled, step by step, into any lower minimum that it reaches with its electrons kept, either over less than 0.2 eV or, if that minimum is no hop away, by a way no higher than its lowest hop. Values are for the settled form unless they say otherwise. H was searched throughout one sphere, of radius 3.5 Å about an O, so its forms lie at different places. At +1 it's a hydroxyl. At −1 it was searched as H⁻ on metal, and separately as a hydroxyl beside two electrons that metals trap within 4.2 Å of the H, and a level takes the lower of those in each method unless it says otherwise. That second search mostly began by drawing two metals together as the O between them made way. It had no learned potential, hops or settling, so how fast its form arises is unknown, and charge 0 wasn't started from it. A formation energy has the Fermi level at the conduction edge, counts O from ½O₂ and H from ½H₂ at rest, and has Kumagai and Oba's correction for a charge's images. A level (q/q′) is the Fermi level at which those charges tie. Levels are counted from the same method's conduction edge in the perfect cell, with its atoms at rest, so a negative one is in the gap and a positive one in the band. That edge is at Γ, from a 2×2×2 mesh. Electrons that spread over more than a quarter of the atoms are the band's, and give no value. Atoms' shares and charges, lengths and harmonic wavenumbers are r²SCAN's. A free energy adds the ideal gas and three modes for each atom that comes or goes, and no other change in the film's vibrations or edges. To see whether the glass itself had relaxed, each full shell's form was undone, with any missing O put back in the best of up to 25 holes. A form one hop away wasn't, and may include such a gain. It's the end of one of the lowest few hops, and others may end lower. In, Ga and Zn count as bonded to O within 2.65, 2.35 and 2.5 Å, and to H within 2.45, 2.2 and 2.25. A bond to O is broken or made if it passes that by 0.15 Å on both sides. Coordinates are in Å from the O, the vacant site, the H or the middle of two H.", "film's_making": "The film is modelled by 7 cubic, periodic and stoichiometric cells of 162 atoms, with no surface and no hydrogen of their own. A learned potential cooled each from a melt, at 10 K/ps from 1,900 to 700 K, at no pressure. 1 more of this film's cells was dropped for beginning to crystallise. r²SCAN relaxed the cells to zero pressure, though a cube keeps a shear stress of about 1 GPa, and aged them: it put a vacancy (neutral, and +2) or a proton at each O, or a hydride beside each metal atom, relaxed, undid that and relaxed again, and kept any form that was over 0.04 eV lower with no O–O or metal–metal bond. A wider search can still find lower ones. A sputtered or ALD film isn't made so, and its structure may differ.", "known_errors": "At 34 sites r²SCAN's search was repeated with twice the effort and another seed. Of their 60 forms, 49 kept their energy within 0.05 eV. Seven came out lower, by up to 0.4 eV (about 30% of r²SCAN's gap), and four higher, by up to 0.75. Forms in five compositions were relaxed again in cells eight times as large, in r²SCAN at the lower cutoff and with no new search. Some bare vacancies then gave their electrons to the band, and fell by 0.4 to 1.5 eV (30% of r²SCAN's gap or more), so the small cell can hold forms that a film wouldn't. They were all three neutral ones whose filled level lay within 0.3 eV of the conduction edge, three of 13 from there to 0.7, and seven of nine at +1 within 0.6, but none of 13 deeper forms. With electrons kept at the defect, 39 levels moved by 0.05 eV (root mean square; 4% of that gap), and 81 formation energies by 0.06, but 20 others, in which more than five atoms move over 0.5 Å, by 0.18 (15%). At the same structures, 16 r²SCAN levels differed in VASP by 0.04 eV, and 40 formation energies by 0.07 (root mean squares; 3 and 5% of the gap). From each method's conduction edge, 29 levels lay on average 0.57 eV higher in r²SCAN than in the RPA with G₀W₀'s edge, and 0.40 higher in HSE06 (19 and 14% of G₀W₀'s gap). DD-PBE0's and HISS's differed from the RPA's by 2 and 5% of it (root mean squares), though their gaps are 17% wider. Those tests were made before the hydroxyl was searched at −1. With about twice the starts its energy stayed within 0.05 eV at 17 of 24 sites, fell at six, by up to 0.3 eV (about 25% of r²SCAN's gap), and rose at one, by 0.4. A site then also starts from the whole cell's other minima, which lowered about one in eight, by a median of 0.3 eV and up to 1.2. Others may be missed by as much. In cells eight times as large, 20 forms with two electrons trapped beside one H were relaxed again too. Five of the nine whose filled level lay over r²SCAN's conduction edge or within 0.3 eV of it gave them to the band, but none of 11 deeper ones. With their electrons kept, their levels moved by 0.05 eV (root mean square; 3% of r²SCAN's gap). With the hydroxyl, 13 r²SCAN levels differed in VASP by 0.02 eV (2% of the gap), and 11 lay on average 0.57 eV over the RPA's, HSE06's 0.36 over, DD-PBE0's 0.04 under and HISS's 0.06 over (19, 12, 1 and 2% of G₀W₀'s gap). The correction for images puts its whole charge at the H, which by a model of two point charges lowers its level by about 0.02 eV.", "lab_check": "We found no measured thermodynamic level or formation energy of this defect in an amorphous film, so those and their trends with composition are unchecked. r²SCAN and HSE06 make H a shallow donor in crystalline ZnO, In₂O₃ and β-Ga₂O₃, as H or muonium is observed to be, while DD-PBE0 and HISS put its (+1/−1) level 0.3 eV under β-Ga₂O₃'s conduction edge. In dense amorphous InGaZnO₄ each method makes the lowest H⁺ stabler than the lowest H⁻ up to the conduction edge, in all eight cells, and in HSE06 no neutral atom was stable at any of 58 sites, as measured carriers and muons imply. A hydroxyl beside two trapped electrons, which was searched after that check, is stabler than the cell's lowest H⁺ at the edge in one of them in DD-PBE0 and HISS, and in none in r²SCAN or HSE06. With no bar set, H⁻'s filled level there (at the 50 or so sites where it stood out from the valence band) was on average 27% shallower in HSE06 than a measured state that grows with H but may be OH's, and 3 to 6% deeper in HISS and DD-PBE0. Five of hydrogen's harmonic wavenumbers in crystalline ZnO and In₂O₃ were 5.3% from measured ones in r²SCAN (root mean square, with the stretches' anharmonicity taken out), which just misses our bar of 5%. HSE06's gap of amorphous InGaZnO₄ is 21% under measured ones, and DD-PBE0's and HISS's are 8 to 9% over.", "cell": {"atoms": "In30 Ga6 Zn36 O90", "side_Å": 12.78, "film's_density_g/cm³": 6.14}, "site": "cell 5, site 148, an O that was chosen at random, apart from its cell's others", "cell's_gap_eV": {"r²SCAN": 1.11, "HSE06": 2.16, "DD-PBE0": 2.91, "HISS": 3.03, "HSE06, relaxed": 2.22}, "calculated_static_permittivity_in_the_correction": 13.6, "charges": [{"charge": "+1", "starting_structures": "57, of which 5 went to another place or bonding", "hydrogen_is": "a hydroxyl", "hydrogen": [{"nearest_O_Å": 1.007, "next_O_Å": 1.6, "between_those_O_Å": 2.6, "nearest_O's_metals": "Zn at 1.98 Å (4 O), Zn at 2.00 Å (4 O), In at 2.20 Å (5 O)", "Bader_charge_e": 0.63}], "from_the_chosen_site_Å": 2.84, "film's_change": {"furthest_move": "Zn by 1.25 Å", "move_over_0.5_Å": "2 Zn and 4 O", "bonds_broken": "1 In–O and 2 Zn–O", "bonds_made": "2 In–O, 1 Ga–O and 3 Zn–O"}, "atoms_within_3.5_Å_xyz": "H 0.00 0.00 0.00; O -0.99 0.12 -0.15; O 1.52 -0.28 0.41; Zn -1.83 -1.07 1.20; Zn -1.32 -0.85 -1.87; O 0.48 -0.35 -2.52; In -1.14 2.32 -0.19; Ga 1.37 -1.13 2.06; O 0.61 2.59 1.01; In 2.20 -1.55 -1.15; O -0.35 -1.89 2.22; In 2.45 1.61 0.53; O -0.17 2.69 -1.95; O 1.28 -3.20 0.07", "H's_wavenumbers_cm⁻¹": [2889, 1210, 1102], "formation_energy_eV": {"r²SCAN": -1.15, "HSE06": -1.01, "DD-PBE0": -0.67, "HISS": -0.53, "HSE06, relaxed": -0.96}, "of_which_the_images'_correction_in_r²SCAN_eV": 0.11}, {"charge": "0", "searched_without": "any start from the hydroxyl beside trapped electrons, which with one electron may be a form too, and the lowest", "starting_structures": "2, of which 2 gave electrons to the conduction band", "no_form": "r²SCAN found none here, and the hybrids weren't tried."}, {"charge": "−1", "searched_as": "H⁻ on metal", "starting_structures": "45, of which 6 went to another place or bonding and 8 gave electrons to the conduction band", "hydrogen_is": "H on metal", "hydrogen": [{"nearest_O_Å": 2.465, "its_metals": "In at 1.83 Å (5 O)", "Bader_charge_e": -0.44}], "from_the_chosen_site_Å": 2.82, "film's_change": {"furthest_move": "O by 0.65 Å", "move_over_0.5_Å": "2 O", "bonds_broken": "1 Zn–O", "bonds_made": "1 In–O and 1 Ga–O"}, "atoms_within_3.5_Å_xyz": "H 0.00 0.00 0.00; In -0.54 -1.65 0.59; Ga -1.09 0.33 -1.93; O -0.83 -1.52 -1.76; O 1.94 0.75 1.42; O -1.99 1.45 -0.73; Zn -1.98 1.11 1.33; Zn 2.49 -1.05 0.47; O -0.36 1.89 1.97; O 2.15 -0.90 -1.55; O -2.46 -0.81 1.18; O -0.32 -1.05 2.68; Ga 0.72 0.46 2.82; O 0.27 1.53 -2.53; O 1.38 -2.64 0.59; Ga 0.91 -2.15 -2.11; Zn 1.23 2.80 1.07; In 2.39 1.20 -1.88; Zn -0.95 3.02 -1.45", "H's_wavenumbers_cm⁻¹": [1398, 818, 693], "highest_filled_Kohn–Sham_level_with_over_8%_on_H,_where_near_or_over_the_valence_edge_eV": {"r²SCAN": -0.99, "HSE06": -1.85, "DD-PBE0": -2.58, "HISS": -2.61, "HSE06, relaxed": -1.84}, "formation_energy_eV": {"r²SCAN": 1.41, "HSE06": 1.31, "DD-PBE0": 0.98, "HISS": 0.99, "HSE06, relaxed": 1.27}, "of_which_the_images'_correction_in_r²SCAN_eV": 0.09, "a_lower_form_one_hop_away": {"hop": "H moves among the metals", "barrier_in_r²SCAN_eV": 0.36, "formation_energy_eV": {"r²SCAN": 0.72, "HSE06": 0.57, "DD-PBE0": 0.23, "HISS": 0.16, "HSE06, relaxed": 0.53}}, "to_add_for_a_free_energy_eV": {"for its H, against 0.05 bar of H₂": {"100 °C": 0.3}}}, {"charge": "−1", "searched_as": "a hydroxyl beside two trapped electrons", "starting_structures": "98, of which 50 gave electrons to the conduction band, 18 went to another place or bonding and 1 trapped their charge elsewhere in the film", "hydrogen_is": "a hydroxyl", "hydrogen": [{"nearest_O_Å": 0.974, "next_O_Å": 2.0, "between_those_O_Å": 2.9, "nearest_O's_metals": "Ga at 1.96 Å (5 O), In at 2.18 Å (6 O), Zn at 2.33 Å (5 O)", "Bader_charge_e": 0.59}], "trapped_electrons": {"of_the_highest_filled_level": "Ga with 4 O has 17% (and gains 0.56 e), In with 4 O has 14% (and gains 0.44 e)", "closest_of_those_metals": "Ga–In at 2.75 Å, against 3.22 in the perfect film"}, "from_the_chosen_site_Å": 3.38, "film's_change": {"furthest_move": "O by 1.47 Å", "move_over_0.5_Å": "3 O", "bonds_broken": "3 In–O, 1 Ga–O and 1 Zn–O", "bonds_made": "3 In–O, 1 Ga–O and 1 Zn–O"}, "atoms_within_3.5_Å_xyz": "H 0.00 0.00 0.00; O -0.68 0.24 0.65; O 1.22 0.46 -1.52; O 2.10 0.01 0.95; Zn 1.32 1.95 -0.20; Zn -0.34 -0.22 -2.37; Zn 0.77 -0.81 2.15; Ga -2.01 -1.09 1.22; In -1.98 1.86 -0.01; Ga 2.53 -0.85 -0.66; O -0.42 -2.28 1.57; Zn -0.65 -2.72 -0.50; O 1.38 -2.34 -1.02; O -2.09 0.66 -1.99; O -0.37 3.20 -0.54; O -0.83 -2.15 -2.48; O -2.59 -2.24 -0.11; O -3.36 0.32 0.64; O 1.26 2.82 1.59", "H's_wavenumbers_cm⁻¹": [3522, 922, 688], "trapped_electrons'_Kohn–Sham_level_eV": {"r²SCAN": 0.25, "HSE06": -0.16, "DD-PBE0": -0.82, "HISS": -0.51, "HSE06, relaxed": -0.4}, "formation_energy_eV": {"r²SCAN": 0.99, "HSE06": 0.95, "DD-PBE0": 0.64, "HISS": 0.85, "HSE06, relaxed": 0.9}, "of_which_the_images'_correction_in_r²SCAN_eV": 0.09, "to_add_for_a_free_energy_eV": {"for its H, against 0.05 bar of H₂": {"100 °C": 0.43}}, "relaxed_at_+1,_in_r²SCAN_at_the_lower_cutoff": {"over_the_form_given_at_+1_eV": 0.47, "film's_furthest_atom_from_its_first_place_Å": 1.37}}], "level_(+1/−1)_from_the_conduction_edge_eV": {"r²SCAN": 1.07, "HSE06": 0.98, "DD-PBE0": 0.66, "HISS": 0.69, "HSE06, relaxed": 0.93}, "that_level_with_each_form_at_−1_eV": {"searched as H⁻ on metal": {"r²SCAN": 1.28, "HSE06": 1.16, "DD-PBE0": 0.82, "HISS": 0.76, "HSE06, relaxed": 1.12}, "searched as a hydroxyl beside two trapped electrons": {"r²SCAN": 1.07, "HSE06": 0.98, "DD-PBE0": 0.66, "HISS": 0.69, "HSE06, relaxed": 0.93}}, "that_level_with_the_lower_forms_one_hop_away_eV": {"r²SCAN": 0.94, "HSE06": 0.79, "DD-PBE0": 0.45, "HISS": 0.34, "HSE06, relaxed": 0.75}, "stable_charge_at_the_conduction_edge,_before_any_hop": {"r²SCAN": "+1", "HSE06": "+1", "DD-PBE0": "+1", "HISS": "+1", "HSE06, relaxed": "+1"}, "those_methods_agree_on_it": true, "notes": ["In the second form at −1, in r²SCAN and HSE06, the highest filled level lies over the conduction edge or within 0.3 eV of it, so in a larger cell the band may take its electrons.", "In the second form at −1, the film doesn't go back once the defect is undone, but in r²SCAN stays 0.21 eV over where it began."], "note_on_the_runs": "A run of rough relaxations has up to four, with the time of all and the steps of the longest.", "run_times": ["rough r²SCAN relaxations of a search, in our DFT code, 31 runs (162 to 163 atoms): 43 to 663 s each on 8 vCPUs (AMD EPYC, Intel Xeon).", "relaxations with a learned potential, and not DFT, 2 runs (163 atoms): 6 to 7 s each on one shared H100.", "rough r²SCAN relaxations of a search, in our DFT code, 30 runs (162 to 163 atoms): 102 to 2,735 s each on 4 vCPUs (AMD EPYC, Intel Xeon).", "r²SCAN relaxation and single point, in our DFT code, 6 runs (162 to 163 atoms): 147 to 612 s each on 8 vCPUs (AMD EPYC, Intel Xeon).", "single points in HSE06, DD-PBE0, HISS, with the search for lower states, in our DFT code, 2 runs (163 atoms): 38 to 50 s each on one H100.", "HSE06 relaxation and single point, in our DFT code, 3 runs (163 atoms): 22 to 25 s each on one H100.", "r²SCAN force constants by finite differences, in our DFT code, 3 runs (163 atoms): 158 to 2,445 s each on 8 vCPUs (AMD EPYC, Intel Xeon).", "single points in HSE06, DD-PBE0, HISS, with the search for lower states, in our DFT code, 2 runs (162 to 163 atoms): 36 to 48 s each on one H200.", "the molecule H₂ in each method, in our DFT code (2 atoms): 73 s on one H200.", "r²SCAN relaxation and single point, in our DFT code (162 atoms): 17 s on one H200.", "HSE06 relaxation and single point, in our DFT code (162 atoms): 26 s on one H200.", "single points in r²SCAN, HSE06, DD-PBE0, HISS, with the search for lower states, in our DFT code (162 atoms): 128 s on one H200.", "single points in HSE06, with the search for lower states, in our DFT code (162 atoms): 34 s on one H200."]}